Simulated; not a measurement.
{"formula": "NiMnO3", "space_group": "R-3", "property": "band gap and magnetic moments under pressure", "method": {"name": "r²SCAN+U (U = 2.4 eV on Ni and 1.7 eV on Mn), from cells of slightly less and more volume with the shape and atoms relaxed, at 0 K", "program": "dft", "known_error": "In our tests of r²SCAN on nine mostly stiff crystals without moments, the gap's dE/d ln V was on average 1.0 eV from the measured one and its dE/dP 7 meV per GPa, though a soft crystal's error per GPa can be many times that, and those tests say nothing of a magnet's slopes."}, "notes": ["The remaining notes are on the crystal's structure and ground state.", "In our tests on oxides, the gap in r²SCAN with a U missed measured ones by 0.5 eV on average, and was about as often too wide as too narrow.", "r²SCAN+U can choose the wrong magnetic order, or give one to a crystal that really has none."], "values": {"gap_slope_with_pressure_meV_per_GPa": 9.1, "gap_slope_with_log_volume_eV": -1.86, "least_direct_gap_slope_with_log_volume_eV": -3.06, "log_moment_slope_with_log_volume": 0.52, "hydrostatic_bulk_modulus_GPa": 206}, "structure": {"cell": {"a": 4.908, "c": 13.618}, "sites": [["Ni", "6c", 0, 0, 0.1441], ["Mn", "6c", 0, 0, 0.3433], ["O", "18f", 0.0192, 0.3148, 0.2554]], "relaxed_in": "r²SCAN+U (U = 2.4 eV on Ni and 1.7 eV on Mn)", "starting_structure": "a calculated one from the Materials Project"}, "ground_state": {"method": "r²SCAN+U", "program": "dft", "energy_above_hull_meV_per_atom": 0, "band_gap_eV": 2.22, "magnetic_order": "ferrimagnetic"}, "notes_on_the_results": {"notes": ["With 2% less and more volume (steps of 0.02 in ln V), and the shape and atoms relaxed, in the same magnetic order, the pressure changes by +4.31 and −3.92 GPa, which is a bulk modulus of 206 GPa. Each 1% of volume changes a by 0.30% and c by 0.41%.", "The r²SCAN+U gap changes by +37 meV when squeezed and by −37 meV when stretched, so dE/d ln V is −1.86 eV and dE/dP is 9.1 meV per GPa.", "The least direct gap changes by +61 meV when squeezed and by −61 meV when stretched, so its dE/d ln V is −3.06 eV and its dE/dP is 14.9 meV per GPa.", "The integral of the spin density's size, which is 1.00 μB per atom, changes by −1.03% when squeezed and by +1.04% when stretched, so d ln m/d ln V is 0.52. The net moment doesn't change."]}, "run_times": {"this_property": ["r²SCAN+U relaxation in a fixed cell, 5 runs (10 atoms, 432 k-points, spin-polarised): from 10 s (2 steps) to 19 s (4 steps) on 16 vCPUs (AMD EPYC), summing to 65 s.", "r²SCAN+U single point with band energies, 3 runs (10 atoms, 432 k-points, bands at 46 k-points, spin-polarised): 7 to 9 s each on 16 vCPUs (AMD EPYC), summing to 24 s.", "Together these used 24 vCPU-minutes."]}}